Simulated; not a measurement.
{"formula": "HgSn2Bi2", "space_group": "C2/m", "property": "Bader charges", "method": {"name": "r²SCAN+rVV10, with Bader's analysis of the density", "program": "our DFT code", "known_error": "In our tests on over 100 crystals, our DFT code's and VASP's mean charges of an element differed by 0.01 e in the median, and by about 0.3 e at most, in perchlorates, where our DFT code's match a calculation with all the electrons."}, "notes": ["A Bader charge is not an oxidation state: in a salt it's usually smaller, and in an alloy it also counts how the atoms share the space.", "Our own script averages the atoms' charges, and gives any maximum of the density on a bond between two like atoms of a non-metal or metalloid to those atoms.", "Electrons between the atoms, as in an electride, count as an atom's unless the density has a maximum there.", "The values leave out spin–orbit coupling."], "values": {"mean_charges_e": {"Hg": -0.29, "Sn": 0.16, "Bi": -0.01}, "mean_basin_volumes_Å3": {"Hg": 26.8, "Sn": 27.0, "Bi": 31.5}}, "structure": {"cell": {"a": 12.096, "b": 5.319, "c": 4.7, "beta": 108.07}, "sites": [["Hg", "2a", 0, 0, 0], ["Sn", "4i", 0.4099, 0, 0.1822], ["Bi", "4i", 0.1963, 0, 0.6193]], "relaxed_in": "r²SCAN+rVV10", "starting_structure": "a calculated one from the Alexandria database"}, "ground_state": {"method": "r²SCAN+rVV10", "program": "our DFT code", "energy_above_hull_meV_per_atom": 85, "magnetic_order": "none"}, "notes_on_the_results": {"notes": ["The remaining notes are on the crystal's structure and ground state.", "The crystal's relaxation began in space group P-1 with 5 atoms in the primitive cell, and ended within 0.03 Å of the higher symmetry of space group C2/m."]}, "run_times": {"this_property": ["Our DFT code, r²SCAN+rVV10 single point with Bader charges (5 atoms, 693 k-points): 16 s on 16 vCPUs (AMD EPYC)."]}}